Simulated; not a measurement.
{"formula": "Ti2FeNiPt2Ga2", "space_group": "P-4m2", "property": "orbital make-up of the electronic states", "method": {"name": "r²SCAN, with Löwdin's projections of the states", "program": "our DFT code", "known_error": "In our tests on 61 crystals, our DFT code and VASP agreed within 0.05 eV on a centre and 1 point on a share nine times in ten, but another choice of orbitals often changes a share by 10 to 60% of itself, and typically moves a centre by 0.1 eV, or by 0.3 for an early metal's d and 0.7 for a metal's p."}, "notes": ["Our DFT code projects the states on free atoms' orbitals, made orthogonal by Löwdin's method, and our own script averages over energy, so counts and shares are approximate.", "A shell's centre is the mean energy of the middle 80% of its filled states, over all its element's atoms, and its marks are the means around their 10% and 90% points. Its count includes its share of the bonds, so a formally empty shell has one too.", "Energies are from the Fermi level, and states are counted down to −12 eV, or −17 for Ti 3d, Ga 4s and Ga 4p. A shell may have gaps between its marks, so its centre is a mean and needn't be a level. Weight in a distant band can pull a mark far out, and the centre too.", "Densities of states are of both spins, and are converged to about 5%, except beside narrow peaks and in dips. Those at the Fermi level are averaged over about 0.1 eV, so beside a steep edge they take in its tail.", "The rest of the states lies in shells that aren't named, such as most elements' outer s, or in no orbital, as between the atoms. Most metals' empty p shells aren't projected on, so their neighbours' counts and shares take in part of that weight.", "These states are calculated without spin–orbit coupling, which would split Pt 5d.", "The remaining notes are on the crystal's structure and ground state.", "r²SCAN puts the magnetic metals Cr, Fe and Co too low in energy beside many of their compounds, so one that has been made can seem unstable, most of all where that element is among its competing phases.", "r²SCAN can give a metal moments that are too large, or that the real one lacks, and can choose the wrong order."], "values": {"filled_shells": {"Ti 3d": {"electrons_per_atom": 2.9, "centre_eV": -2.69, "lower_mark_eV": -5.9, "upper_mark_eV": -0.5}, "Fe 3d": {"electrons_per_atom": 6.9, "centre_eV": -2.03, "lower_mark_eV": -4.1, "upper_mark_eV": -0.7}, "Ni 3d": {"electrons_per_atom": 8.9, "centre_eV": -1.9, "lower_mark_eV": -3.3, "upper_mark_eV": -0.7}, "Pt 5d": {"electrons_per_atom": 8.9, "centre_eV": -4.57, "lower_mark_eV": -6.0, "upper_mark_eV": -2.5}, "Ga 4s": {"electrons_per_atom": 1.2, "centre_eV": -7.84, "lower_mark_eV": -9.7, "upper_mark_eV": -2.8}, "Ga 4p": {"electrons_per_atom": 2.7, "centre_eV": -4.05, "lower_mark_eV": -6.7, "upper_mark_eV": -1.0}}, "states_at_the_fermi_level_per_eV_per_atom": 0.48, "mean_states_per_eV_per_atom_in_ranges_from_the_fermi_level": {"−1.5 to 0 eV": 0.71, "−0.3 to 0 eV": 0.48, "0 to 0.3 eV": 0.55, "0 to 1.5 eV": 0.79}, "shares_at_the_fermi_level_percent": {"Ti 3d": 34, "Ni 3d": 18, "Fe 3d": 15, "Pt 5d": 13, "Ga 4p": 12, "Ga 4s": 1, "the rest": 7}, "states_at_the_fermi_level_per_eV_per_atom_of_its_element": {"Ti 3d": 0.65, "Fe 3d": 0.56, "Ni 3d": 0.7, "Pt 5d": 0.25, "Ga 4s": 0.027, "Ga 4p": 0.23}}, "structure": {"cell": {"a": 4.284, "c": 6.088}, "sites": [["Ti", "2g", 0, 0.5, 0.2504], ["Fe", "1a", 0, 0, 0], ["Ni", "1c", 0.5, 0.5, 0.5], ["Pt", "1b", 0.5, 0.5, 0], ["Pt", "1d", 0, 0, 0.5], ["Ga", "2g", 0, 0.5, 0.7498]], "relaxed_in": "r²SCAN", "starting_structure": "a calculated one from the Open Quantum Materials Database"}, "ground_state": {"method": "r²SCAN", "program": "our DFT code", "energy_above_hull_meV_per_atom": 43, "magnetic_order": "antiferromagnetic"}, "notes_on_the_results": {"notes": ["Within 1.5 eV of the Fermi level the density of states, per eV and atom and averaged over about 0.1 eV, is highest (1.79) at +1.40 eV. Within 1.5 eV of the Fermi level it is lowest (0.38) at +0.65 eV."]}, "run_times": {"this_property": ["Our DFT code, r²SCAN single point with density of states (16 atoms, 6×6×6 k-mesh, 11×11×11 k-mesh for the density of states, spin-polarised): 2.7 min on 16 vCPUs (AMD EPYC)."]}}